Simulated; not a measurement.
{"formula": "Y6C3S2", "space_group": "C2/m", "property": "orbital make-up of the electronic states", "method": {"name": "r²SCAN, with Löwdin's projections of the states", "program": "our DFT code", "known_error": "In our tests on 61 crystals, our DFT code and VASP agreed within 0.05 eV on a centre and 1 point on a share nine times in ten, but another choice of orbitals often changes a share by 10 to 60% of itself, and typically moves a centre by 0.1 eV, or by 0.3 for an early metal's d and 0.7 for a metal's p."}, "notes": ["Our DFT code projects the states on free atoms' orbitals, made orthogonal by Löwdin's method, and our own script averages over energy, so counts and shares are approximate.", "A shell's centre is the mean energy of the middle 80% of its filled states, over all its element's atoms, and its marks are the means around their 10% and 90% points. Its count includes its share of the bonds, so a formally empty shell has one too.", "Energies are from the Fermi level, and states are counted down to −17 eV. A shell may have gaps between its marks, so its centre is a mean and needn't be a level. Weight in a distant band can pull a mark far out, and the centre too.", "Densities of states are of both spins, and are converged to about 5%, except beside narrow peaks and in dips. Those at the Fermi level are averaged over about 0.1 eV, so beside a steep edge they take in its tail.", "The rest of the states lies in shells that aren't named, such as most elements' outer s, or in no orbital, as between the atoms. Most metals' empty p shells aren't projected on, so their neighbours' counts and shares take in part of that weight.", "The d shell of Y is wide enough to take in part of the neighbours' states, so its weight in the filled states and at the Fermi level can be too high."], "caution": "The crystal's structure or ground state is in some doubt; see the notes after the results.", "values": {"filled_shells": {"Y 4d": {"electrons_per_atom": 1.9, "centre_eV": null, "lower_mark_eV": null, "upper_mark_eV": -0.8}, "C 2p": {"electrons_per_atom": 3.4, "centre_eV": -1.89, "lower_mark_eV": -2.7, "upper_mark_eV": -1.5}, "S 3p": {"electrons_per_atom": 4.7, "centre_eV": -4.66, "lower_mark_eV": -5.4, "upper_mark_eV": -3.2}}, "states_at_the_fermi_level_per_eV_per_atom": 0.31, "mean_states_per_eV_per_atom_in_ranges_from_the_fermi_level": {"−1.5 to 0 eV": 0.27, "−0.3 to 0 eV": 0.24, "0 to 0.3 eV": 0.38, "0 to 1.5 eV": 0.36}, "shares_at_the_fermi_level_percent": {"Y 4d": 82, "C 2p": 4, "S 3p": 2, "the rest": 12}, "states_at_the_fermi_level_per_eV_per_atom_of_its_element": {"Y 4d": 0.46, "C 2p": 0.044, "S 3p": 0.027}}, "structure": {"cell": {"a": 6.389, "b": 11.059, "c": 6.7, "beta": 108.68}, "sites": [["Y", "4i", 0.2584, 0, 0.7946], ["Y", "8j", 0.2338, 0.1697, 0.2103], ["C", "2a", 0, 0, 0], ["C", "4g", 0, 0.3317, 0], ["S", "4h", 0, 0.1659, 0.5]], "relaxed_in": "r²SCAN", "starting_structure": "a calculated one from the Alexandria database"}, "ground_state": {"method": "r²SCAN", "program": "our DFT code", "energy_above_hull_meV_per_atom": 0, "magnetic_order": "ferromagnetic", "kind_of_order_is_decided_in_this_method": false}, "notes_on_the_results": {"notes": ["Part of Y 4d lies far down, among the s bands, which pull its lower mark down to −9.2 eV, and can pull its centre too, which comes out at −3.02 eV, so neither is given as a value.", "Within 1.5 eV of the Fermi level the density of states, per eV and atom and averaged over about 0.1 eV, is highest (2.00) at the lower end of that range. Within 1.5 eV of the Fermi level it is lowest (0.033) at −1.15 eV.", "The remaining notes are on the crystal's structure and ground state.", "The magnetic order is undecided, since no order with opposed spins was tried. DFT often gives a metal weak moments that the real one lacks, so this one's may not be real."]}, "run_times": {"this_property": ["Our DFT code, r²SCAN single point with density of states (11 atoms, 294 k-points, 1,859-point k-mesh for the density of states, spin-polarised): 85 s on 16 vCPUs (AMD EPYC)."]}}